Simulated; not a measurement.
{"formula": "AuSn", "space_group": "Pnma", "property": "electron–phonon coupling and superconductivity", "method": {"name": "Harmonic phonons and their coupling to the electrons by linear response in PBEsol, with spin–orbit coupling, and then the isotropic Eliashberg equations, with an assumed μ* of 0.13, the conventional value (arXiv:cond-mat/9604124), which we take at the phonons' root mean square energy", "program": "dft", "known_error": "In our tests on 11 heavy superconductors it gave 0.4 to 3.4 times the measured transition temperatures, and typically 0.8 times."}, "notes": ["The mesh of phonons stands for a supercell 11 Å wide. The electrons' smearing of 0.4 eV, with which the phonons were calculated, can hide a weak charge-density wave. For the sums over the Fermi surface, the phonons and their coupling were interpolated onto a much denser mesh.", "With an eighth of the points on the mesh for the Fermi surface, λ comes out within 1%, and the transition within 0.1 K. The full mesh's density of states is within 3% of the converged one. The phonons' own mesh wasn't refined. At q = (0.5, 0, 0), q = (0.5, 0, 0.5), q = (0.5, 0.5, 0) and q = (0.5, 0.5, 0.5) in the reciprocal axes of the cell that is given, where a distortion would double the primitive cell, the phonons are merely interpolated, so an instability there could be missed.", "Our own script gets the gap at 0 K, which is Δ and not 2Δ, from the isotropic transition by Mitrović's fit, the coherence length from that gap, and the penetration depth from λ and the plasma energy, as means over directions for a crystal without defects.", "It's in PBEsol since we don't run r²SCAN's linear response with spin–orbit coupling."], "caution": "Some of these results are doubtful; see the notes after them.", "structure": {"cell": {"a": 8.609, "b": 3.639, "c": 5.614}, "sites": [["Au", "4c", 0.0908, 0.25, 0.1654], ["Sn", "4c", 0.1516, 0.25, 0.6585]], "relaxed_in": "r²SCAN", "starting_structure": "a calculated one from the Alexandria database"}, "values": {"electron_phonon_coupling_lambda": 0.74, "lambda_by_the_element_that_moves": {"Au": 0.42, "Sn": 0.32}, "three_lowest_branches_share_of_lambda_percent": 29, "most_strongly_coupled_share_of_the_zone_that_gives_half_of_lambda_percent": 46, "superconducting_temperature_K": 2.3, "superconducting_temperature_at_other_mu_star_K": {"0.10": 3.1, "0.16": 1.7}, "superconducting_temperature_anisotropic_K": 2.4, "superconducting_temperature_by_mcmillans_formula_K": 2.6, "superconducting_temperature_by_allen_and_dynes_formula_K": 2.7, "superconducting_gap_meV": 0.36, "gap_spread_percent": 28, "london_penetration_depth_nm": 37, "coherence_length_nm": 310, "sommerfeld_coefficient_with_phonon_enhancement_mJ_per_K2_per_mol_of_formula_units": 3.8, "states_of_both_spins_at_fermi_level_per_eV_per_atom": 0.46, "plasma_energy_eV": 7.0, "root_mean_square_fermi_speed_1e6_m_per_s": 0.93, "coupling_weighted_logarithmic_mean_phonon_energy_meV": 7.1, "coupling_weighted_root_mean_square_phonon_energy_meV": 9.3, "lambda_times_mean_square_phonon_energy_meV2": 63, "phonon_energy_below_which_half_of_lambda_lies_meV": 7.0, "highest_phonon_energy_meV": 19}, "measured": ["Measured on AuSn (B8_1, P63/mmc): superconducting temperature 1.25 K."], "ground_state": {"method": "r²SCAN", "program": "dft", "energy_above_hull_meV_per_atom": 32, "magnetic_order": "none"}, "notes_on_the_results": {"notes": ["The values aren't for the structure given, but for the one to which it relaxes again in PBEsol without spin–orbit coupling, where its volume is 2.8% smaller and its cell's proportions change by 3%.", "The density of states is averaged over much less than 0.1 eV, and a mean over that range differs from it.", "The anisotropic transition temperature is from equations that let the gap vary over the Fermi surface, and follow the density of states away from the Fermi level. At a quarter of that temperature, the middle 90% of the states at the Fermi level have gaps of 0.31 to 0.42 meV, a spread of 28% of their mean.", "The remaining notes are on the crystal's structure and ground state.", "The crystal lies 32 meV per atom above another structure of this formula, a measured one (COD 1510301) in space group P6_3/mmc."]}, "run_times": {"this_property": ["PBEsol single point, 2 runs (8 atoms): 5 s (48 k-points) and 16 s (480 k-points) on 4 vCPUs (AMD EPYC).", "PBEsol relaxation (8 atoms, 210 k-points, 7 steps): 15 s on 4 vCPUs (AMD EPYC).", "PBEsol+SOC DFPT electron–phonon coupling with its ground state, Boltzmann resistivity and Eliashberg equations (8 atoms, 216 k-points, 8-point q-mesh, 4,096-point fine k- and q-mesh): 3.1 h on 60 vCPUs (Intel Xeon).", "Together these used 183 vCPU-hours."]}}